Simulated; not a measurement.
{"formula": "Cs2FeF5", "space_group": "P4/mmm", "property": "electric field gradients and quadrupole couplings", "method": {"name": "r²SCAN+U (U = 2.5 eV on Fe)", "program": "dft", "known_error": "In our tests on 74 crystals, none a known magnet or with a U, 83 quadrupole couplings lay typically 10% from the measured ones, but small ones can be far off, and in four salts with nearly degenerate d orbitals Fe's Mössbauer splittings were mostly 1.6 to 3 times too large."}, "notes": ["The gradients are for atoms at rest. Vzz is the tensor's principal value of largest size. A coupling is the size of eQVzz/h, for the isotope's tabulated quadrupole moment Q (Stone, IAEA, INDC(NDS)-0833, 2021). A site's number counts its element's sites in the structure's order.", "The gradients are those of the magnetic state, whose order, uneven filling of the orbitals or slight distortion can give a site a gradient or an asymmetry that the structure's symmetry forbids. Where it makes a site's atoms differ, the largest is given. An NQR line leaves out the hyperfine field of that order, which would split it.", "The remaining notes are on the crystal's structure and ground state.", "In our tests on five chlorides and bromides, the gap in r²SCAN with a U was up to 1.5 eV too narrow. We have tested no fluoride, whose gap may be several eV too narrow.", "r²SCAN+U can choose the wrong magnetic order, or give one to a crystal that really has none."], "structure": {"cell": {"a": 6.595, "c": 4.028}, "sites": [["Cs", "2e", 0, 0.5, 0.5], ["Fe", "1a", 0, 0, 0], ["F", "1b", 0, 0, 0.5], ["F", "4j", 0.2058, 0.2058, 0]], "relaxed_in": "r²SCAN+U (U = 2.5 eV on Fe)", "starting_structure": "a calculated one from the Open Quantum Materials Database"}, "values": {"sites": {"Cs": {"Vzz_1e21_V_per_m2": 7.88, "asymmetry": 0.57, "Vzz_axis": "at right angles to c", "isotope": "133Cs", "quadrupole_coupling_size_MHz": 0.653, "highest_NQR_line_MHz": 0.135}, "Fe": {"Vzz_1e21_V_per_m2": 7.36, "asymmetry": 0.0}, "F1": {"Vzz_1e21_V_per_m2": 10.8, "asymmetry": 0.0}, "F2": {"Vzz_1e21_V_per_m2": 6.09, "asymmetry": 0.14}}}, "ground_state": {"method": "r²SCAN+U", "program": "dft", "energy_above_hull_meV_per_atom": 0, "magnetic_order": "antiferromagnetic"}, "run_times": {"this_property": ["r²SCAN+U single point with electric field gradients (16 atoms, 5×5×5 k-mesh, spin-polarised): 48 s on 4 vCPUs (Intel Xeon)."]}}